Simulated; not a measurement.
{"formula": "TiP2S6", "space_group": "Fdd2", "property": "band gap under pressure", "method": {"name": "r²SCAN+rVV10, from cells of slightly less and more volume with the shape and atoms relaxed, at 0 K", "program": "dft", "known_error": "In our tests of r²SCAN on nine mostly stiff crystals without moments, the gap's dE/d ln V was on average 1.0 eV from the measured one and its dE/dP 7 meV per GPa, though a soft crystal's error per GPa can be many times that."}, "notes": ["The remaining notes are on the crystal's structure and ground state.", "The gap in r²SCAN+rVV10 is typically 20 to 30% too narrow, by our tests."], "caution": "Some of these results are doubtful; see the notes after them.", "structure": {"cell": {"a": 7.629, "b": 11.147, "c": 21.025}, "sites": [["Ti", "8a", 0, 0, 0], ["P", "16b", 0.112, 0.0626, 0.1625], ["S", "16b", 0.013, 0.23, 0.1722], ["S", "16b", 0.0182, 0.2178, 0.9879], ["S", "16b", 0.0182, 0.2713, 0.329]], "relaxed_in": "r²SCAN+rVV10", "starting_structure": "a calculated one from the Materials Project"}, "values": {"gap_slope_with_pressure_meV_per_GPa": null, "gap_slope_with_log_volume_eV": null, "least_direct_gap_slope_with_log_volume_eV": 0.9, "hydrostatic_bulk_modulus_GPa": 13.7}, "ground_state": {"method": "r²SCAN+rVV10", "program": "dft", "energy_above_hull_meV_per_atom": 0, "band_gap_eV": 1.58, "magnetic_order": "none"}, "notes_on_the_results": {"notes": ["With 2% less and more volume (steps of 0.02 in ln V), and the shape and atoms relaxed, the pressure changes by +0.29 and −0.26 GPa, which is a bulk modulus of 13.7 GPa. Each 1% of volume changes a by 0.61%, b by 0.25% and c by 0.14%.", "The r²SCAN+rVV10 gap changes by −39 meV when squeezed and by +29 meV when stretched. Those make no single slope, as the bottom of the conduction bands moves to another k-point when stretched. The squeezed side alone gives a dE/d ln V of 1.96 eV and the stretched side 1.46, and neither counts as a result.", "The least direct gap changes by −18 meV when squeezed and by +18 meV when stretched, so its dE/d ln V is 0.90 eV and its dE/dP is −65.8 meV per GPa.", "A slope of under 1 eV in the volume is within the method's error, so even its sign is unsure.", "The remaining notes are on the crystal's structure and ground state.", "The crystal's relaxation began in space group P1 with 18 atoms in the primitive cell, and ended within 0.03 Å of the higher symmetry of space group Fdd2.", "Learned potentials relaxed some other structures of this formula and put them higher, and DFT didn't calculate them, so one may still be lower."]}, "run_times": {"this_property": ["r²SCAN+rVV10 relaxation in a fixed cell, 11 runs (18 atoms, 100 k-points): from 24 s (1 step) to 80 s (6 steps) on 16 vCPUs (AMD EPYC), summing to 9.7 min.", "r²SCAN+rVV10 single point with band energies, 3 runs (18 atoms, 24 k-points): from 18 s (bands at 85 k-points) to 19 s (bands at 86 k-points) on 16 vCPUs (AMD EPYC), summing to 55 s.", "Together these used 2.8 vCPU-hours."]}}